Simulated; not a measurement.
{"step": "HCOOH* → COOH* + H*", "covered_by": "PhEt*, 2 in the cell, or 1.3 a nm²", "abbreviations": {"PhEt": "ethylbenzene, C8H10"}, "face": "Ru(0001)", "about": "Part of a network of reactions for the thermal atomic layer deposition of Ru on itself. The slab was cut from the crystal at rev-vdW-DF2's lattice (a = 2.711, c = 4.276 Å), and is 6.4 Å thick, with its lowest 50% of atoms held. In rev-vdW-DF2's tests of this slab with Cl, CO and an adatom, a finer k-mesh than the energies' moved an energy of adsorption by up to 0.01 eV (0.5%), a wider cell (where the site was the same) by 0.01 eV (0.6%), and more held layers by 0.07 eV (3.3%), where the percentages are of those energies' mean size.", "method": "Plane-wave PAW DFT in our DFT code. rev-vdW-DF2 made the structures and vibrations, from starts that learned potentials proposed, and r²SCAN+rVV10, optB88-vdW and RPBE are single points on those structures. optB88-vdW is close kin to rev-vdW-DF2, so their agreement shows little. RPBE has no dispersion, so it binds large fragments too weakly, to the slab and to each other. A star marks what is adsorbed. Energies are electronic, with no zero-point energy unless they say so. PET-MAD ran with D3 dispersion. The slab is Ru100, with its lowest 50 atoms held, in a cell of 1.59 nm² by 25 Å, with a dipole correction. Its k-mesh is 2×2 shifted for structures and 3×3 shifted for energies, which are extrapolated from a Gaussian smearing of 0.2 eV. Each energy had a search for lower electronic states. rev-vdW-DF2's also tested for a magnet, and the other methods have spin only where it found one. In a bond or a structure the slab's atoms are marked (s) and the layer's (l), and z is from the slab's highest atom under the layer alone. Atoms count as bonded within 1.22 times the sum of their covalent radii plus 0.1 Å, and hollows of different stacking aren't told apart. Wavenumbers are with the slab held still, so by the reduced mass the stretch of a bond to one of its atoms is too low, by up to about half where that atom is much the lighter. The layer is held still too, so the stretch of a heavy atom's bond to one of its light atoms can be several times too low. The layer's copies are spectators, and whatever the equation names is added to them. Every structure has that same count, which stay whole on the slab but are arranged anew, and its energy is taken against the layer alone, as its own search arranged it, which needn't be the lowest way. What is added can squeeze the spectators into the rest of a small cell, which can cost more than on a wide face at this coverage. Only a metal atom that is added, bare or in a complex, may bond to spectators, and not if one of its ligands is their like. Any other bond to one counts as another species, and so as another step. Whether such a layer would form, or last at a process's temperature, isn't tested here. Each reactant and product is at its lowest found, in a cell of its own with the whole layer.", "the_layer_alone_in_rev-vdW-DF2": {"copies_by_their_bonds": {"C to 1 Ru (×5)": 2}}, "search": "The learned potential PET-MAD began 18 scans and 40 guesses with the bonds half made, tried tops in 64 further arrangements of the spectators, and refined the lowest. DFT tried 3 of its lowest paths, and a lower one may exist. Moves between sites, of the spectators too, are taken to be faster than the step.", "known_errors": ["Against 15 barriers of small molecules on Ru, Rh, Ir and NiAl, derived from measurements (three are those of functionals that match molecular beams, one of them RPBE), the mean absolute error was 0.41 eV (46% of the mean size) in rev-vdW-DF2, 0.50 (55%) in r²SCAN+rVV10, 0.35 (39%) in optB88-vdW and 0.16 (18%) in RPBE. On average rev-vdW-DF2 put the 7 from the gas 0.56 eV (77%) too low, the 5 splittings on the surface 0.29 eV (31%) too low and the 3 recombinations 0.28 eV (22%) too high. In rev-vdW-DF2, 29 differences between them of over 0.2 eV (0.87 on average) were 58% off, and 86% had the right sign. So rev-vdW-DF2 missed our pass mark (0.2 eV and 25%, with differences under 50% off and 85% right in sign). RPBE met it. Trends between faces are barely tested. No measured case had a halogen, a precursor or a large ligand, or was on Mo or a silicide.", "That check is of clean faces. Among spectators only two values were checked, water's binding among O on Ru and CO's barrier to burning among O on Rh (with 0.44 of a layer, against the measured 0.5), and the mean absolute error was 0.18 eV (20% of the mean size) in rev-vdW-DF2, 0.33 (37%) in r²SCAN+rVV10, 0.18 (21%) in optB88-vdW and 0.27 (30%) in RPBE. These are too few for a pass.", "A lower arrangement may exist. A fragment that is no step's reactant has seldom had such a start.", "Of 161 random states and tops on covered faces, a search twice as long from another seed found one lower by over 0.1 eV for 29 (18%), by 1.12 eV at most, and only a higher one for 25. It found one for 1 of the 2 that had none.", "In 14 random cases with no spin in the narrower cells, VASP's r²SCAN+rVV10 gave the saddles' heights over their two ends within 0.008 eV of this program's on average (1.0% of their mean size), and 0.04 eV at worst."], "outcome": "The top is a saddle that was converged on DFT's forces, with a negative curvature along its mode. DFT relaxations from its two sides gave the structures before and after it. Those could stop at 0.05 eV/Å, so either may be a shelf and no true minimum.", "top_above_the_reactants_eV": {"covered": {"rev-vdW-DF2": 0.23, "r²SCAN+rVV10": 0.02, "optB88-vdW": 0.35, "RPBE": 0.87, "range": "0.85 eV, 231% of their mean size (0.33 eV without RPBE)"}, "clean": {"rev-vdW-DF2": 0.22, "r²SCAN+rVV10": 0.06, "optB88-vdW": 0.34, "RPBE": 0.55}}, "top_above_the_free_molecule_eV": {"covered": {"rev-vdW-DF2": -0.5, "r²SCAN+rVV10": -0.87, "optB88-vdW": -0.44, "RPBE": 0.84, "range": "1.71 eV, 258% of their mean size (0.43 eV without RPBE)", "signs": "differ, but only by RPBE's"}, "clean": {"rev-vdW-DF2": -0.62, "r²SCAN+rVV10": -0.96, "optB88-vdW": -0.52, "RPBE": 0.36}}, "top_above_the_products_eV": {"covered": {"rev-vdW-DF2": 1.32, "r²SCAN+rVV10": 1.27, "optB88-vdW": 1.33, "RPBE": 1.67, "range": "0.40 eV, 29% of their mean size (0.06 eV without RPBE)"}, "clean": {"rev-vdW-DF2": 0.96, "r²SCAN+rVV10": 0.91, "optB88-vdW": 0.98, "RPBE": 1.09}}, "reaction_energy_eV": {"covered": {"rev-vdW-DF2": -1.09, "r²SCAN+rVV10": -1.25, "optB88-vdW": -0.98, "RPBE": -0.8, "range": "0.45 eV, 44% of their mean size (0.27 eV without RPBE)", "signs": "agree"}, "clean": {"rev-vdW-DF2": -0.73, "r²SCAN+rVV10": -0.86, "optB88-vdW": -0.64, "RPBE": -0.55}}, "rise_of_the_top_from_the_clean_face_eV": {"rev-vdW-DF2": 0.11, "r²SCAN+rVV10": 0.09, "optB88-vdW": 0.09, "RPBE": 0.47, "range": "0.38 eV, 200% of their mean size (0.02 eV without RPBE)", "signs": "agree"}, "rates": {"about": "By transition-state theory, at kT/h over the highest in free energy of the top and the two sides, with no tunnelling, diffusion or count of equivalent paths. Where two fragments meet, a constant is per site, and is to be multiplied by both coverages. The adsorbate's atoms vibrate harmonically on a rigid slab, with imaginary modes and those under 50 cm⁻¹ raised to that, which understates the entropy of what is loosely bound. They leave out the layer's own vibrations and the entropy of its arrangements.", "°C": [200, 300, 400], "forward": {"rev-vdW-DF2_zero_point_change_to_the_top_eV": -0.13, "rev-vdW-DF2_prefactor_over_the_top_at_300_°C_per_s": "1.0e+12", "log10_rate_constant_per_s": {"rev-vdW-DF2": [10.8, 11.1, 11.3], "r²SCAN+rVV10": [13.0, 13.0, 12.9], "optB88-vdW": [9.6, 10.1, 10.4], "RPBE": [4.1, 5.5, 6.5], "range": [8.9, 7.5, 6.4], "range_without_RPBE": [3.4, 2.9, 2.5]}}, "backward": {"rev-vdW-DF2_zero_point_change_to_the_top_eV": -0.04, "rev-vdW-DF2_prefactor_over_the_top_at_300_°C_per_s": "4.9e+12", "log10_rate_constant_per_s": {"rev-vdW-DF2": [-1.0, 1.4, 3.2], "r²SCAN+rVV10": [-0.6, 1.9, 3.5], "optB88-vdW": [-1.1, 1.3, 3.1], "RPBE": [-4.7, -1.7, 0.5], "range": [4.1, 3.6, 3.0], "range_without_RPBE": [0.5, 0.6, 0.4]}}, "from_the_gas": {"about": "Of an ideal gas that is trapped at every collision, and then either leaves or takes this step, on 15 sites a nm². It assumes a free way to where the path begins, which may be a ready hole in the layer, so the real chance may be orders of magnitude lower.", "collisions_per_site_and_s_at_10_Pa": [12000.0, 11000.0, 10000.0], "log10_chance_per_collision_if_the_way_in_is_free": {"rev-vdW-DF2": [0.0, -0.1, -0.2], "r²SCAN+rVV10": [0.0, 0.0, 0.0], "optB88-vdW": [0.0, -0.2, -0.5], "RPBE": [-12.4, -10.9, -9.9], "range": [12.4, 10.9, 9.9], "range_without_RPBE": [0.0, 0.2, 0.5]}}}, "in_rev-vdW-DF2": {"apart": {"HCOOH*": "O to 1 Ru", "H*": "H to 3 Ru", "COOH*": "O to 1 Ru; C to 1 Ru"}, "along_the_path": {"before": {"eV_against_the_top_on_the_structures_mesh": -0.04, "parting_C2–H3_Å": 1.16, "bonded": "O to 1 Ru (×2); C to 2 Ru"}, "top": {"eV_against_the_top_on_the_structures_mesh": 0.0, "parting_C2–H3_Å": 1.38, "bonded": "O to 1 Ru (×2); C to 2 Ru; H to 1 Ru"}, "after": {"eV_against_the_top_on_the_structures_mesh": -0.74, "parting_C2–H3_Å": 2.92, "bonded": "O to 1 Ru; C to 3 Ru; H to 3 Ru"}}, "at_the_top": {"bonds_to_the_slab_Å": {"O1–Ru(s)": [2.2], "C2–Ru(s)": [2.07, 2.31], "H3–Ru(s)": [1.74], "O4–Ru(s)": [2.35]}, "own_bonds_Å": {"O1–C2": 1.28, "C2–H3": 1.38, "C2–O4": 1.44, "O4–H5": 0.98}, "bader_charge_e": -0.64, "bader_charges_e": {"O1": -1.1, "C2": 0.95, "H3": -0.02, "O4": -1.02, "H5": 0.56}, "work_function_eV": {"the_layer_alone": 3.92, "with_it": 3.74}, "wavenumbers_cm-1": "430i 112 143 204 248 314 521 558 703 710 824 1157 1331 1688 3500", "to_the_nearest_spectators_Å": ["O4–H(l) 2.44", "O1–H(l) 2.50"], "structure_Å": "O1 0.00 0.00 2.10; C2 1.01 0.64 1.62; H3 2.24 0.03 1.79; O4 1.17 1.95 2.19; H5 0.34 2.10 2.70; Ru(s) -0.50 0.12 -0.04; Ru(s) 2.26 0.14 0.05; Ru(s) 0.85 2.55 -0.06; H(l) 1.38 4.36 2.49; H(l) -2.46 -0.15 2.52"}}, "notes": ["Some of the clean face's values are from a cell of another width."], "doubts": ["The barrier to getting through the layer from the gas has no estimate here, and may be what limits this step."], "run_times": ["a search for a fragment's layers with the learned potential PET-MAD (208 atoms): 3,954 s on 16 vCPUs (AMD EPYC).", "anneals by molecular dynamics, and relaxations with a learned potential, and not DFT (136 atoms): 114 s on one shared H100.", "relaxations with a learned potential, and not DFT (136 atoms): 2 s on one shared H100.", "rev-vdW-DF2 relaxation of a slab in our DFT code, 4 runs (136 atoms): 252 to 344 s each on 16 vCPUs (AMD EPYC).", "rev-vdW-DF2 single point on a slab in our DFT code, with a search for lower electronic states, 3 runs (136 to 141 atoms): 80 to 3,534 s each on 16 vCPUs (AMD EPYC, Intel Xeon).", "a search for a fragment's poses with the learned potential PET-MAD (105 atoms): 618 s on 16 vCPUs (AMD EPYC).", "a search for a step's saddles with the learned potential PET-MAD, 2 runs (105 to 141 atoms): 1,559 to 4,679 s each on 16 vCPUs (Intel Xeon).", "a search for a fragment's poses among spectators with the learned potential PET-MAD (141 atoms): 639 s on 16 vCPUs (AMD EPYC).", "rev-vdW-DF2 search for a saddle and its ends in our DFT code, with the learned potential PET-MAD choosing the steps (141 atoms): 1,987 s on 16 vCPUs (AMD EPYC).", "r²SCAN+rVV10 single point on a slab in our DFT code, with a search for lower electronic states, 2 runs (136 to 141 atoms): 437 to 803 s each on 16 vCPUs (AMD EPYC, Intel Xeon).", "optB88-vdW single point on a slab in our DFT code, with a search for lower electronic states, 2 runs (136 to 141 atoms): 120 to 270 s each on 16 vCPUs (AMD EPYC, Intel Xeon).", "RPBE single point on a slab in our DFT code, with a search for lower electronic states, 2 runs (136 to 141 atoms): 109 to 171 s each on 16 vCPUs (AMD EPYC, Intel Xeon).", "rev-vdW-DF2 force constants of an adsorbate by finite differences in our DFT code (141 atoms): 1,263 s on 16 vCPUs (Intel Xeon)."]}